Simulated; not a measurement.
{"formula": "ZnAl2S4", "space_group": "I-4", "property": "surface energy and band edges", "of": {"face": "(1 0 1)", "terminations": ["S, with Zn at 0.60 Å, S at 1.21 Å and Al at 1.78 Å beneath it as cut", "S, with Al at 0.54 Å, S at 1.08 Å and Al at 1.72 Å beneath it as cut"]}, "method": {"name": "r²SCAN on a slab", "program": "dft"}, "notes": ["The cut breaks 3.2 Al–S (2.26 Å) and 3.2 Zn–S (2.35 Å) bonds per nm², for the two new faces together.", "The slab's two sides differ, so its energy and stress are their means, and any pair of numbers is in the order of the terminations.", "The slab is bare and stoichiometric. A learned potential (PET-OMat) chose its cut.", "The remaining notes are on the crystal's structure and ground state.", "The gap in r²SCAN is typically 20 to 30% too narrow, by our tests."], "caution": "Some of these results are doubtful; see the notes after them.", "structure": {"cell": {"a": 5.314, "c": 10.348}, "sites": [["Zn", "2a", 0, 0, 0], ["Al", "2b", 0, 0, 0.5], ["Al", "2c", 0, 0.5, 0.25], ["S", "8g", 0.2434, 0.2433, 0.6291]], "relaxed_in": "r²SCAN", "starting_structure": "a calculated one from the Open Quantum Materials Database", "slab": {"atoms": 35, "thickness_A": 23.6, "surface_cell": {"a": 5.31, "b": 6.39, "gamma": 114.6}}}, "values": {"mean_surface_energy_J_per_m2": null, "ionisation_energy_eV": null, "electron_affinity_eV": null}, "ground_state": {"method": "r²SCAN", "program": "dft", "energy_above_hull_meV_per_atom": 0, "magnetic_order": "none"}, "notes_on_the_results": {"notes": ["As cut, the slab has an electric field inside, from a polar cut or from charge that passes between its sides, and it wasn't relaxed. Another termination of this face needn't have one. Such a field tilts a slab's levels, and makes its energy depend on its thickness. So its figures are unreliable, and none is given as a value."], "on_the_method": {"known_error": "None applies, since it gives no value."}}, "run_times": {"this_property": ["The learned potential PET-OMat, first guess at the structure, which DFT may not use (7 atoms): 9 s on 4 vCPUs (AMD EPYC).", "The learned potential PET-OMat, screening and relaxations of candidate slabs, 4 runs (at most 128 atoms): from 62 s (1 face) to 6.2 min (13 faces) on 16 vCPUs, summing to 10 min.", "r²SCAN single point, 21 runs: from 10 s (42 atoms, 9 k-points, cell with vacuum) to 3.5 min (42 atoms, 81 k-points, cell with vacuum) on 16 vCPUs, summing to 14 min.", "r²SCAN single point, 7 runs: from 6 s (7 atoms, 112 k-points) to 17 s (42 atoms, 4 k-points, cell with vacuum) on 4 vCPUs (AMD EPYC), summing to 65 s.", "r²SCAN relaxation in a fixed cell, 6 runs (cell with vacuum): from 21 s (42 atoms, 9 k-points, 6 steps) to 85 s (56 atoms, 6 k-points, 5 steps) on 16 vCPUs (AMD EPYC), summing to 4.1 min.", "r²SCAN single point with band energies, 3 runs (cell with vacuum): from 36 s (56 atoms, 9 k-points, bands at 20 k-points) to 79 s (84 atoms, 8 k-points, bands at 17 k-points) on 16 vCPUs (AMD EPYC), summing to 3.0 min.", "r²SCAN single point with band energies, 2 runs (7 atoms, bands at 1 k-point): 4 s (4×4×4 k-mesh) and 8 s (32 k-points) on 4 vCPUs.", "HSE06 single point with band energies (7 atoms, 32 k-points, bands at 2 k-points): 7 s on 16 vCPUs (AMD EPYC).", "HSE06 single point, 3 runs (cell with vacuum): from 22 s (42 atoms, 4 k-points) to 57 s (56 atoms, 4 k-points) on 16 vCPUs (AMD EPYC), summing to 1.8 min.", "Together these used 9.0 vCPU-hours.", "These runs were for 6 cuts of its faces together."]}}